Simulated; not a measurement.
{"formula": "CsBa2US5", "space_group": "Immm", "property": "effective masses", "method": {"name": "r²SCAN+rVV10 without spin–orbit coupling or phonons, as the bare bands' conductivity masses, averaged over each edge's carriers at 300 K", "program": "The DFT code and BoltzTraP2 26.3.1"}, "notes": ["A carrier's mass is the harmonic mean over directions.", "The distance to the next band is the least at one k-point, among the states within 0.1 eV of the edge.", "The moments are held in their order, which a real crystal may have lost at 300 K. Another order, even of nearly the same energy, can halve or double a heavy mass.", "Values are capped at 50 mₑ. A heavier mass is only rough, and the interpolation's noise can make it far too light.", "In reality an actinide's 5f bands are much changed by spin–orbit coupling and by correlation, which are left out, so the figures for any edge that is made of them are only a rough guide.", "The remaining notes are on the crystal's structure and ground state.", "A partly filled 5f shell has several states in r²SCAN, and a calculation can end in one that is up to 0.1 eV per atom above the lowest, with another gap and another ranking of the magnetic orders.", "The ground state's moments on uranium are the spins alone, without the orbital moments that spin–orbit coupling brings. The real moments on uranium, and their order, may be quite different, or they may vanish.", "r²SCAN puts the filled 5f levels of uranium too high and the empty ones too low, so the real gap may be much wider than r²SCAN's.", "With spin–orbit coupling a gap in r²SCAN+rVV10 is usually too narrow, so it needn't be nearer the real one than the gap without.", "r²SCAN+rVV10 can choose the wrong magnetic order, or give one to a crystal that really has none."], "caution": "Some of these results are doubtful; see the notes after them.", "structure": {"cell": {"a": 5.156, "b": 7.7, "c": 14.677}, "sites": [["Cs", "2a", 0, 0, 0], ["Ba", "4j", 0.5, 0, 0.2865], ["U", "2c", 0.5, 0.5, 0], ["S", "2d", 0.5, 0, 0.5], ["S", "8l", 0, 0.2281, 0.3684]], "relaxed_in": "r²SCAN+rVV10", "starting_structure": "a calculated one from the Alexandria database"}, "values": {"electron_mass_mₑ": 4.3, "electron_masses_by_direction_mₑ": {"along a": 3.5, "along c": 4.0, "along b": 6.4}, "electron_density_of_states_mass_mₑ": 5.4, "effective_density_of_conduction_states_at_300_K_per_cm3": 3.2e+20, "distance_to_the_next_conduction_band_of_its_spin_eV": 0.01, "hole_mass_mₑ": "over 50", "hole_masses_by_direction_mₑ": {"along b": "over 50", "along a": "over 50", "along c": "over 50"}, "hole_density_of_states_mass_mₑ": 21, "effective_density_of_valence_states_at_300_K_per_cm3": 2.5e+21, "distance_to_the_next_valence_band_of_its_spin_eV": 0.2}, "ground_state": {"method": "r²SCAN+rVV10", "program": "dft", "energy_above_hull_meV_per_atom": 0, "magnetic_order": "antiferromagnetic"}, "notes_on_the_results": {"notes": ["Holes: 330 mₑ along b, 700 along a and 2900 along c, with a harmonic mean of 630. Their density-of-states mass, with all bands and valleys, is 21.4 mₑ. At the edge's own wavevector, the next band of its spin lies 0.24 eV lower. Among the states within 0.1 eV of the edge, that vertical distance falls to about 0.20 eV.", "The gap of these bands, 1.26 eV, is well under HSE06's, 2.21, so their edges may be other states than the real ones, or have other shapes.", "The magnetic cell is twice as large as the crystal's primitive cell. That folds the bands, so the next band can be the same one, brought from another wavevector."], "on_the_method": {"known_error": "We have no test on magnets or on bands as narrow as its electrons' and holes', whose masses depend strongly on the functional, and whose real carriers often hop as small polarons."}}, "run_times": {"this_property": ["r²SCAN+rVV10 single point with band energies, 5 runs (18 atoms, 96 k-points, spin-polarised): from 63 s (bands at 33 k-points) to 5.2 min (bands at 320 k-points) on 16 vCPUs (Intel Xeon), summing to 14 min.", "BoltzTraP2, band interpolation and Boltzmann transport (18 atoms, 12 bands, 387 irreducible k-points): 4 s on 4 vCPUs (AMD EPYC).", "Together these used 3.7 vCPU-hours."]}}